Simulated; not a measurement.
{"formula": "Tl2CuAsO4", "space_group": "P2_1/c", "property": "effective masses", "method": {"name": "r²SCAN without spin–orbit coupling or phonons, as the bare bands' conductivity masses, averaged over each edge's carriers at 300 K", "program": "The DFT code and BoltzTraP2 26.3.1", "known_error": "We have no test on bands as narrow as its holes', whose masses depend strongly on the functional, and whose real carriers often hop as small polarons, while in our tests the electrons' masses of 12 semiconductors were 8% off HSE06's."}, "notes": ["A carrier's mass is the harmonic mean over directions.", "The distance to the next band is the least at one k-point, among the states within 0.1 eV of the edge.", "Spin–orbit coupling on its heavy atoms can change the masses markedly.", "Values are capped at 50 mₑ. A heavier mass is only rough, and the interpolation's noise can make it far too light.", "Coordinates of k are in the reciprocal axes of the conventional cell.", "The remaining notes are on the crystal's structure and ground state.", "r²SCAN binds monovalent Cu in oxides too weakly against divalent Cu and the metal, by about 0.1 eV for each Cu atom in our test against measurement. So it makes Cu₂O unstable against CuO and Cu, though the real one is stable.", "r²SCAN puts Cu's and Ag's filled d levels too high, so such a compound's gap is typically 0.8 to 1.5 eV too narrow, and can close."], "values": {"electron_mass_mₑ": 0.77, "electron_masses_by_direction_mₑ": {"at 7° from a": 0.47, "along b": 0.83, "at 7° from the normal to the ab plane": 1.8}, "electron_density_of_states_mass_mₑ": 1.9, "effective_density_of_conduction_states_at_300_K_per_cm3": 6.4e+19, "conduction_bottom_at": "near k = (0.49, 0.36, −0.08)", "distance_to_the_next_conduction_band_eV": 0.0, "hole_mass_mₑ": 7.4, "hole_masses_by_direction_mₑ": {"along c": 3.1, "along b": 12, "normal to the bc plane": "over 50"}, "hole_density_of_states_mass_mₑ": 9.2, "effective_density_of_valence_states_at_300_K_per_cm3": 7e+20, "valence_top_at": "zone-boundary point k = (0.5, 0, 0)", "distance_to_the_next_valence_band_eV": 0.0}, "structure": {"cell": {"a": 8.648, "b": 5.358, "c": 12.097, "beta": 98.56}, "sites": [["Tl", "4e", 0.0084, 0.2585, 0.3858], ["Tl", "4e", 0.3088, 0.2275, 0.1438], ["Cu", "4e", 0.4895, 0.1953, 0.9194], ["As", "4e", 0.2862, 0.7585, 0.3708], ["O", "4e", 0.101, 0.6606, 0.8191], ["O", "4e", 0.3006, 0.0589, 0.8504], ["O", "4e", 0.3188, 0.6822, 0.0112], ["O", "4e", 0.4188, 0.5876, 0.8071]], "relaxed_in": "r²SCAN", "starting_structure": "a calculated one from the Materials Project"}, "ground_state": {"method": "r²SCAN", "program": "dft", "energy_above_hull_meV_per_atom": 19, "magnetic_order": "none"}, "notes_on_the_results": {"notes": ["Holes, whose edge lies at the zone-boundary point k = (0.5, 0, 0): 3.15 mₑ along c, 11.9 along b and 230 normal to the bc plane, with a harmonic mean of 7.38. Their density-of-states mass, with all bands and valleys, is 9.19 mₑ. At the edge's own wavevector, the next band lies 0.22 eV lower. Among the states within 0.1 eV of the edge, that vertical distance falls to zero."]}, "run_times": {"this_property": ["r²SCAN single point with band energies, 6 runs (32 atoms, 18 k-points): from 10 s (bands at 33 k-points) to 2.9 min (bands at 320 k-points) on 16 vCPUs, summing to 8.5 min.", "r²SCAN single point with band energies (32 atoms, 18 k-points, bands at 1 k-point): 29 s on 4 vCPUs (Intel Xeon).", "BoltzTraP2, band interpolation and Boltzmann transport (32 atoms, 4 bands, 739 irreducible k-points): 14 s on 4 vCPUs (Intel Xeon).", "Together these used 2.3 vCPU-hours."]}}